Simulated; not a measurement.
{"formula": "ScZrSnC", "space_group": "P-3m1", "property": "plasma frequency and Fermi velocity", "method": {"name": "r²SCAN", "program": "The DFT code and BoltzTraP2 26.3.1", "known_error": "In our tests on 28 metals, its plasma frequencies missed the measured ones by 13% in the median and were mostly too high, most of all in the magnets Fe and FeSn, at 1.7 and 2.6 times the measured."}, "notes": ["BoltzTraP2 interpolated the bands from 423 irreducible k-points. The sums over the Fermi surface are at 300 K, without spin–orbit coupling. The plasma frequency is Drude's, unscreened. All electrons are taken to have one mean free path λ, which isn't calculated. Correlations that make electrons heavier are left out.", "The remaining notes are on the crystal's structure and ground state.", "r²SCAN puts grey tin, the reference for Sn, about 0.1 eV per atom too far below white tin, the metal (against the real difference in Mehl et al., arXiv:2010.07168). So a metal's formation energy can be about 0.1 eV too high for each Sn atom, as our fit to measured intermetallics also finds, with a wide scatter. That changes its energy above the hull only where elemental Sn is a competing phase."], "structure": {"cell": {"a": 3.382, "c": 14.672}, "sites": [["Sc", "2d", "1/3", "2/3", 0.0818], ["Zr", "2d", "1/3", "2/3", 0.4151], ["Sn", "2d", "1/3", "2/3", 0.7496], ["C", "1a", 0, 0, 0], ["C", "1b", 0, 0, 0.5]], "relaxed_in": "r²SCAN", "starting_structure": "a calculated one from the Open Quantum Materials Database"}, "values": {"plasma_frequency_eV": 3.87, "rms_fermi_velocity_1e5_m_per_s": 4.55, "resistivity_times_mean_free_path_1e-16_ohm_m2": 18.0, "lowest_plasma_frequency_eV": 1.77, "highest_plasma_frequency_eV": 4.57, "resistivity_times_mean_free_path_along_best_axis_1e-16_ohm_m2": 13.4, "resistivity_times_mean_free_path_along_worst_axis_1e-16_ohm_m2": 58.3}, "ground_state": {"method": "r²SCAN", "program": "dft", "energy_above_hull_meV_per_atom": 23, "magnetic_order": "none"}, "notes_on_the_results": {"notes": ["The plasma frequency is 4.57 eV in the ab plane and 1.77 along c, with a root mean square of 3.87. On their own k-mesh, these sums have 0.50 states per eV and atom at the Fermi level.", "The resistivity times λ is 13.4 × 10⁻¹⁶ Ω m² in the ab plane and 58.3 along c, with a harmonic mean of 18.0."]}, "run_times": {"this_property": ["r²SCAN single point with band energies (8 atoms, 432 k-points, bands at 88 k-points): 22 s on 4 vCPUs (Intel Xeon).", "r²SCAN single point with band energies, 4 runs (8 atoms, 432 k-points): from 6 s (bands at 180 k-points) to 13 s (bands at 320 k-points) on 16 vCPUs, summing to 34 s.", "BoltzTraP2, band interpolation and Boltzmann transport, 3 runs (8 atoms, 6 bands): from 6 s (88 irreducible k-points) to 8 s (423 irreducible k-points) on 4 vCPUs (AMD EPYC), summing to 22 s.", "Together these used 12 vCPU-minutes."]}}